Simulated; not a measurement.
{"formula": "Sr2MnPd3Ge4", "space_group": "P-4m2", "property": "magnetocrystalline anisotropy and orbital moments", "method": {"name": "r²SCAN with spin–orbit coupling, in the projected form, by second variation, summed by tetrahedra", "program": "dft", "known_error": "On 20 ferromagnetic metals in our tests, given their measured structures and orders, it had the measured easy direction for 16 and the anisotropy constant within a factor of two for 10, but another order can reverse its sign. r²SCAN has no unique form for spins that can tilt. On 60 random magnets with small cells, in the DFT code but with smearing, older PAW data and coarser k-meshes, the spin–orbit part in its multicollinear form, which we trust less, differed from the projected form's by a median of 21%, and had the other sign for 6. In the projected form, second variation came within 10% of self-consistent runs for 56 of the 58 of those that had both."}, "notes": ["The anisotropy is for 0 K, and includes the dipolar energy. We haven't tested the orbital moments against measurements.", "An element's sites are numbered as they come in the structure.", "The remaining notes are on the crystal's structure and ground state.", "r²SCAN can give a metal moments that are too large, or that the real one lacks, and can choose the wrong order."], "caution": "Some of these results are doubtful; see the notes after them.", "values": {"anisotropy_constant_MJ_per_m3": 0.098, "anisotropy_energy_meV_per_magnetic_atom": 0.12, "easy_axis": "c", "direction_is_clear_of_the_k_point_error": false, "spin_magnetisation_T": 0.21, "orbital_moments_μB": {"spins along c": {"Mn": 0.007}, "spins along a": {"Mn": 0.009}}}, "structure": {"cell": {"a": 4.367, "c": 10.457}, "sites": [["Sr", "2g", 0, 0.5, 0.2533], ["Mn", "1a", 0, 0, 0], ["Pd", "1b", 0.5, 0.5, 0], ["Pd", "2g", 0, 0.5, 0.6247], ["Ge", "1c", 0.5, 0.5, 0.5], ["Ge", "1d", 0, 0, 0.5], ["Ge", "2g", 0, 0.5, 0.8719]], "relaxed_in": "r²SCAN", "starting_structure": "a calculated one from the Alexandria database"}, "ground_state": {"method": "r²SCAN", "program": "dft", "energy_above_hull_meV_per_atom": 37, "magnetic_order": "ferromagnetic", "kind_of_order_is_decided_in_this_method": false}, "notes_on_the_results": {"notes": ["Spin–orbit coupling is added to the collinear state by second variation. In r²SCAN the spin moments within atomic spheres are Mn 3.81, Ge3 −0.11 μB.", "The easy axis comes out as c. Spins at right angles to it, along a, cost 0.123 meV per magnetic atom more, so K = 0.098 MJ/m³, to within about 0.117 from the k-points and how they are summed. K is too near its error, so which direction is easier isn't settled.", "In meV per magnetic atom, the energy along a less that along c is made of +0.122 from spin–orbit coupling in second variation with smearing, +0.037 from removing the smearing and −0.036 from the dipolar fields between the atoms (without a sample's shape). Half the change in each element's spin–orbit energy is Sr +0.014, Mn +0.096, Pd +0.132, Ge −0.118. That splits what two elements cause together equally between them, and would add up to the first part if second order were exact.", "Orbital moments are means over a site's atoms, projected on orthogonalised (Löwdin) atomic orbitals, in second variation, and positive where parallel to the atom's spin.", "The anisotropy field 2|K|/M would be 1.16 T and the hardness 1.65, but no field, magnetic hardness or energy product is given as a value, since K's sign isn't settled.", "The dipolar part is summed over the spin density of the run without spin–orbit coupling. It leaves out each atom's field on itself, taking an atom to be all the points that lie nearest to it. With touching spheres as the atoms, it would be −0.034 meV per magnetic atom, in place of −0.036.", "In its projected form, r²SCAN sees the spin density only along the direction that is being tested, so a tilt of the spins away from that direction has no exchange field.", "The finest k-mesh has 5,832 points. The directions' energies are summed on it by tetrahedra, which have no smearing but converge more slowly with the k-mesh. The density, the spin and orbital moments and the elements' shares have a Gaussian smearing of 0.1 eV. The PAW data and the cutoff, of 528 eV, are the defaults of the DFT code.", "The remaining notes are on the crystal's structure and ground state.", "The magnetic order is undecided, since the lowest states are too close to rank with confidence."]}, "run_times": {"this_property": ["r²SCAN single point (10 atoms, 216 k-points, spin-polarised): 70 s on 4 vCPUs (Intel Xeon).", "NumPy and SciPy, dipolar sum over the spin density: 13 s on 4 vCPUs (Intel Xeon).", "r²SCAN single point with force-theorem magnetic anisotropy, continued from the converged state, 2 runs (10 atoms, 216 k-points, spin-polarised): 13 min (1,728-point k-mesh for the non-self-consistent bands) and 23 min (5,832-point k-mesh for the non-self-consistent bands) on 4 vCPUs (Intel Xeon).", "Together these used 2.5 vCPU-hours."]}}